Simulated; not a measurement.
{"formula": "InAs", "space_group": "F-43m", "property": "the optical frequencies, with the atoms that move in each", "method": {"name": "lattice dynamics at Γ, starting from the crystal as relaxed in LAK", "program": "VASP 6.6.1", "run_in": "LAK", "as_run": ["VASP calculated the vibrations at Γ from displacements in LAK, for the relaxed crystal."], "in_general": "The harmonic frequencies at the zone centre of the primitive cell are calculated in the ground state's own method and magnetic order, for a metal or an insulator. They leave out the longitudinal shift, anharmonicity and the rest of the zone, so they can't show that a crystal is stable. Against 15 or more crystals' measurements, r²SCAN's and HSE06's highest frequency was typically 2 or 3% off, more if soft. Our DFT code gives the force constants, or VASP the forces on displaced atoms, from which our own scripts take them. The scripts impose the crystal's symmetry and the acoustic sum rule, and find the modes."}, "notes": ["VASP calculated the vibrations at Γ from displacements in LAK, for the relaxed crystal."], "structure": {"cell": {"a": 6.217}, "sites": [["In", "4a", 0, 0, 0], ["As", "4c", 0.25, 0.25, 0.25]], "relaxed_in": "LAK", "starting_structure": "a measured one from the Crystallography Open Database"}, "values": {"lowest_optical_vibration_at_Γ_in_cm⁻¹": 206, "highest_vibration_at_Γ_without_the_longitudinal_shift_in_cm⁻¹": 206}, "notes_on_the_results": {"notes": ["Optical vibrations at Γ in cm⁻¹: 206 (×3). Its kinetic energy is 61% As and 39% In. In a polar crystal these are the transverse frequencies.", "Each element's frequency in cm⁻¹, if one of its atoms moved in every primitive cell, all in step, with the other atoms held, as a root mean square over sites and directions: In 129 and As 160. The root mean square of all the frequencies at Γ, with the three acoustic ones as zero, is 145 cm⁻¹."]}, "run_times": {"this_calculation": ["VASP, LAK forces in one displaced cell for Γ phonons, 4 runs (2 atoms, 9×9×9 k-mesh): 36 to 59 s each on 16 vCPUs, summing to 3.2 min."]}}